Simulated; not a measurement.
{"formula": "EuMg2Bi2", "space_group": "P-3m1", "property": "lattice thermal conductivity", "of": {"temperature_K": 300}, "method": {"name": "the phonons' Boltzmann equation with three-phonon, four-phonon and isotope scattering but none by spins, and wave-like tunnelling between branches, on forces from r²SCAN+rVV10", "program": "The DFT code, phono3py 4.13 and FourPhonon 1.3, with our own scripts for the force constants", "known_error": "In our test of r²SCAN near 300 K on 44 crystals that are bonded in three dimensions, it lay typically 13% above single crystals' measured values and 50% above polycrystals', and one in ten was off by a factor of 2. None of those was a metal or a magnet, or held hydrogen."}, "notes": ["The conductivity is a mean over directions, for the perfect lattice as it is at 0 K, whether or not that survives to this temperature.", "The force constants were fitted to the forces in 68 randomly displaced supercells, without the long-range forces of Born charges, for which the crystal's gap in r²SCAN+rVV10 is too narrow.", "The forces are those of the antiferromagnetic state that was calculated, at 0 K. Heat that the spins carry is left out, and so is their scattering of phonons. That scattering would lower the lattice's part, above all where the spins are disordered. In our test at 300 K, MnF₂, MnO and MnTe, and NiO and Fe₂O₃ with a U, came out at 0.7 to 1.4 times their measured conductivities, but Cr₂O₃ at 3.4 times.", "The strongest bonds set the cubic forces' share, which says little of a loosely held atom.", "The carriers' medians are weighted by the heat that each mode carries, and that of the free path needn't be the product of the other two. These medians follow whichever modes still carry the heat, so more scattering can raise them.", "Branches are counted from the lowest at each wavevector.", "The phonons' mesh has 2,601 wavevectors, and a listed mode's share of the heat is that of all its equivalent wavevectors together. The modes nearest Γ also stand for the longer waves that the mesh misses, so their shares, and those of the lowest frequencies, depend on the mesh. The four-phonon rates are sampled at random, so the lifetime and share of a mode that is scattered mostly that way can be far off.", "Tunnelling between branches is in the conductivity, and is left out of the shares of the heat and of the medians.", "The grains' walls are taken to scatter every phonon. The values by axis within one grain include tunnelling.", "The heat capacity and the diffusivity too are the vibrations' alone.", "Wavevectors q are in the reciprocal axes of the conventional cell.", "The vibrations are calculated without spin–orbit coupling, which can shift them with such heavy atoms.", "The remaining notes are on the crystal's structure and ground state.", "r²SCAN can make the volume of a compound of divalent Eu 5% too small.", "r²SCAN puts europium's filled 4f states too high, so the real gap may be much wider than r²SCAN's.", "With spin–orbit coupling a gap in r²SCAN+rVV10 is usually too narrow, so it needn't be nearer the real one than the gap without.", "r²SCAN+rVV10 can choose the wrong magnetic order, or give one to a crystal that really has none."], "caution": "Some of these results are doubtful; see the notes after them.", "structure": {"cell": {"a": 4.773, "c": 7.8}, "sites": [["Eu", "1a", 0, 0, 0], ["Mg", "2d", "1/3", "2/3", 0.372], ["Bi", "2d", "1/3", "2/3", 0.7521]], "relaxed_in": "r²SCAN+rVV10", "starting_structure": "a measured one from the Crystallography Open Database"}, "values": {"conductivity_W_per_m_K": 6.2, "conductivity_by_axis_W_per_m_K": {"a": 5.9, "b": 5.9, "c": 6.8}, "isotopically_pure_conductivity_W_per_m_K": 6.3, "conductivity_in_100_nm_grains_W_per_m_K": 4.2, "conductivity_by_axis_within_one_100_nm_grain_W_per_m_K": {"a": 4.1, "b": 4.1, "c": 4.6}, "frequency_below_which_heat_is_carried_in_100_nm_grains_cm-1": {"50%": 55, "90%": 78}, "percent_of_heat_by_the_lowest_three_branches_in_100_nm_grains": 56, "lattice_thermal_diffusivity_mm2_per_s": 4.8, "isochoric_heat_capacity_MJ_per_m3_K": 1.29, "heat_carriers": {"median_free_path_nm": 33, "median_speed_km_per_s": 1.4, "median_lifetime_ps": 26, "percent_of_heat_capacity_that_carries_half_the_heat": 7.0}, "frequency_below_which_heat_is_carried_cm-1": {"50%": 50, "90%": 75}, "percent_of_heat_by_frequency_cm-1": {"0 to 20": 11, "20 to 30": 9, "30 to 40": 11, "40 to 50": 17, "50 to 60": 19, "60 to 70": 15, "70 to 80": 12, "80 to 90": 3, "over 90": 4}, "percent_of_heat_by_branch": {"1": 21, "2": 20, "3": 21, "4": 14, "5": 14, "6": 5, "7 to 15": 5}, "modes_that_carry_the_most_heat": [{"branch": 3, "at": "q = (1/17, 0, 0)", "equivalent_wavevectors": 6, "frequency_cm-1": 16, "speed_km_per_s": 3.4, "lifetime_ps": 73, "percent_of_heat": 1.5}, {"branch": 3, "at": "q = (0, 0, 1/9)", "equivalent_wavevectors": 2, "frequency_cm-1": 15, "speed_km_per_s": 3.1, "lifetime_ps": 220, "percent_of_heat": 1.4}, {"branch": 2, "at": "q = (1/17, 0, 1/9)", "equivalent_wavevectors": 6, "frequency_cm-1": 13, "speed_km_per_s": 1.9, "lifetime_ps": 250, "percent_of_heat": 1.4}, {"branch": 1, "at": "q = (0, 1/17, 1/9)", "equivalent_wavevectors": 6, "frequency_cm-1": 13, "speed_km_per_s": 1.9, "lifetime_ps": 190, "percent_of_heat": 1.1}, {"branch": 3, "at": "q = (0, 1/17, 1/9)", "equivalent_wavevectors": 6, "frequency_cm-1": 22, "speed_km_per_s": 3.1, "lifetime_ps": 60, "percent_of_heat": 0.9}, {"branch": 1, "at": "q = (1/17, 0, 1/9)", "equivalent_wavevectors": 6, "frequency_cm-1": 12, "speed_km_per_s": 1.7, "lifetime_ps": 190, "percent_of_heat": 0.9}, {"branch": 3, "at": "q = (2/17, 1/17, 0)", "equivalent_wavevectors": 12, "frequency_cm-1": 40, "speed_km_per_s": 2.9, "lifetime_ps": 41, "percent_of_heat": 0.8}, {"branch": 3, "at": "q = (1/17, 1/17, 0)", "equivalent_wavevectors": 6, "frequency_cm-1": 27, "speed_km_per_s": 3.1, "lifetime_ps": 52, "percent_of_heat": 0.7}], "heat_capacity_weighted_anharmonic_linewidth_percent_of_frequency": 0.73, "cubic_forces_at_classical_thermal_displacements_percent_of_harmonic": 21, "four_phonon_percent_of_heat_carrying_phonons_scattering": 23, "tunnelling_percent_of_conductivity": 1}, "measured": ["Measured: thermal conductivity 3.9 W/(m K) (polycrystal, 305 K, less the electrons' part)."], "ground_state": {"method": "r²SCAN+rVV10", "program": "dft", "energy_above_hull_meV_per_atom": 0, "magnetic_order": "antiferromagnetic"}, "notes_on_the_results": {"notes": ["The conductivity would be 45% higher without four-phonon scattering, and 1% higher in the relaxation-time approximation.", "Our own correction for the longest sound waves, which phono3py's mesh samples poorly, gives 4% of the conductivity.", "By the fitted force constants, the lowest optical mode at Γ is 59 cm⁻¹, moving the atoms mostly perpendicular to c, with 93% of its kinetic energy on Bi; and the lowest mode of the waves that double the cell, at A, is 36 cm⁻¹, moving the atoms mostly perpendicular to c, with 61% of its kinetic energy on Bi and 35% on Eu. Under 40 cm⁻¹ the fit can be off by tens of cm⁻¹, and can hide a weak instability. A mode can be low because its atoms are heavy, so these shares needn't show which atom is held most loosely.", "A separate calculation of its harmonic spectrum, by frozen waves, found no imaginary mode at its own wavevectors."]}, "run_times": {"this_property": ["Drawing of randomly displaced supercells: 1 s on 4 vCPUs (Intel Xeon).", "r²SCAN+rVV10 single point, 72 runs (spin-polarised): from 34 s (30 atoms, 20 k-points) to 4.4 min (50 atoms, 48 k-points) on 16 vCPUs (AMD EPYC), summing to 95 min.", "phono3py and FourPhonon, phonon Boltzmann transport with three-phonon scattering and randomly sampled four-phonon processes, after a fit of force constants to given forces (5 atoms, 2,601 three-phonon q-points): 2.7 min on 16 vCPUs (AMD EPYC).", "Together these used 26 vCPU-hours."]}}